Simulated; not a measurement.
{"formula": "Bi3InTe6", "space_group": "R3m", "property": "infrared spectrum", "method": {"name": "r²SCAN+rVV10, from the harmonic vibrations at Γ and the Born charges, with the response to a field in r²SCAN", "program": "dft", "known_error": "In our tests of r²SCAN on 200 measured infrared and Raman lines of 41 crystals, half of the frequencies were within 1.6% and nine in ten within 7%, soft ones worst, but no intensity was compared with a measurement."}, "notes": ["By symmetry, the optical modes are 9A1 + 9E, seen in both Raman and infrared spectra.", "Only a few kinds of bond are examined in naming a mode's motion, so it may also stretch others.", "The lines are at their harmonic, transverse frequencies. Stability away from Γ wasn't calculated. Intensities are areas, averaged over directions and for a mole of the formula as it's written. A relative one has the largest as 100. Brackets give the direction of the field that is absorbed. Only the main shares of the kinetic energy are given.", "r²SCAN can greatly overstate the polar distortion of a salt of Pb or Bi, and the frequencies and the static permittivity may then be well off.", "The remaining notes are on the crystal's structure and ground state.", "Without spin–orbit coupling, the gap in r²SCAN+rVV10 of a compound of Pb, Bi or Po can be far wider than the real one, as it is in PbTe and Bi₂Te₃.", "With spin–orbit coupling a gap in r²SCAN+rVV10 is usually too narrow, so it needn't be nearer the real one than the gap without."], "caution": "Some of these results are doubtful; see the notes after them.", "structure": {"cell": {"a": 4.355, "c": 62.169}, "sites": [["Bi", "3a", 0, 0, 0], ["Bi", "3a", 0, 0, 0.1032], ["Bi", "3a", 0, 0, 0.5028], ["In", "3a", 0, 0, 0.6027], ["Te", "3a", 0, 0, 0.1972], ["Te", "3a", 0, 0, 0.3001], ["Te", "3a", 0, 0, 0.4086], ["Te", "3a", 0, 0, 0.6944], ["Te", "3a", 0, 0, 0.8028], ["Te", "3a", 0, 0, 0.9127]], "relaxed_in": "r²SCAN+rVV10", "starting_structure": "a calculated one, made by putting other elements into a structure from the Materials Project or the Crystallography Open Database and relaxing it with the learned potential PET-OMat"}, "values": {"infrared_active_lines": 18, "strongest_line_cm-1": null}, "ground_state": {"method": "r²SCAN+rVV10", "program": "dft", "energy_above_hull_meV_per_atom": 11, "magnetic_order": "none"}, "notes_on_the_results": {"notes": ["In r²SCAN+rVV10 the gap is only 0.27 eV, under the 0.3 eV that we ask of an infrared spectrum. So the spectrum's numbers are only as calculated, and none but the number of lines counts as a value.", "The second strongest line, at 55 cm⁻¹, is 86% as strong as the strongest, so a small error could make them change places.", "The Born charges, as means over directions and each element's atoms, are 5.55 for Bi, 4.98 for In and −3.61 for Te. A line's dipole needn't follow from the mean Born charges, since their principal values run from 2.30 to 7.27 for Bi and from −5.61 to −0.61 for Te.", "The lowest vibration at Γ, at 16 cm⁻¹, is too near zero to tell whether the crystal would distort.", "Spin–orbit coupling closes the gap in r²SCAN+rVV10, so these values, which leave it out, may be far off."]}, "run_times": {"this_property": ["r²SCAN+rVV10 finite-difference Γ-point phonons with their ground state, 2 runs (10 atoms): 2.5 min (169 k-points) and 5.3 min (484 k-points) on 16 vCPUs (AMD EPYC).", "r²SCAN DFPT permittivity and Born charges with their ground state (10 atoms, 169 k-points, 484-point k-mesh for the density and further k-points of its own for the field's response): 4.2 min on 16 vCPUs (AMD EPYC).", "Together these used 3.2 vCPU-hours."]}}